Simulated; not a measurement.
{"series": "Permittivity and gap: rutile TiO₂ with 1 Sn for Ti in 8 formula units, as a (hkl) film clamped to the lattice of IrO₂", "what_changes": "the film's plane", "about": "These values are gathered from the members' own records, and the series may have further members that aren't given here. A pair of members is compared in the methods that have both. The methods disagree on it if two put it in opposite orders, each by more than any stated margin, and it's otherwise too close to tell if one is within that margin. Signs are counted likewise. A percentage is null where the mean size is within the margin. Agreement between methods doesn't show that they're right.", "quantities": [{"quantity": "1000 over the static permittivity normal to the film", "methods_and_checks": ["DFT in VASP at 0 K, in small ordered cells, from structures that the learned potential PET-MAD proposed. Each functional has its own relaxations. A ferroelectric cell's permittivity is that of one frozen domain. So a dopant or strain that makes it more polar can lower it here, and yet raise it at room temperature, by bringing the Curie point nearer. No such permittivity has a check against measurements. Of the checks against measurements that bear on such cells, r²SCAN+rVV10 passed 1 and missed 4, as the members' records say. It missed the check of changes with doping and alloying. A doped cell is one arrangement in one shape of cell, either of which can decide the sign of a change. Undoped rutile TiO₂ is much too soft here. Its permittivity in r²SCAN+rVV10 is about 270 along a and 440 along c, against a measured 90 and 167 at room temperature, and 115 and 251 at 4 K (Samara and Peercy). So it probably turns polar too readily with strain or dopants. In PBEsol even the stress-free crystal distorts, by its vibration at (½, ½, ¼), which the real one doesn't."], "members": [{"note": "Its own record lists a doubt.", "r²SCAN+rVV10": 1.1, "PBEsol": 4.0, "LDA": 4.0}, {"note": "By formal charges, its ions' shifts give a polarisation in µC/cm² of 14.8 in r²SCAN+rVV10, 17.5 in PBEsol and 14.3 in the LDA. Its own record lists a doubt.", "r²SCAN+rVV10": 8.6, "PBEsol": 10.4, "LDA": 8.0}]}, {"quantity": "1000 over the mean static permittivity", "methods_and_checks": ["DFT in VASP at 0 K, in small ordered cells, from structures that the learned potential PET-MAD proposed. Each functional has its own relaxations. A ferroelectric cell's permittivity is that of one frozen domain. So a dopant or strain that makes it more polar can lower it here, and yet raise it at room temperature, by bringing the Curie point nearer. No such permittivity has a check against measurements. Of the checks against measurements that bear on such cells, r²SCAN+rVV10 passed 1 and missed 4, as the members' records say. It missed the check of changes with doping and alloying. A doped cell is one arrangement in one shape of cell, either of which can decide the sign of a change. Undoped rutile TiO₂ is much too soft here. Its permittivity in r²SCAN+rVV10 is about 270 along a and 440 along c, against a measured 90 and 167 at room temperature, and 115 and 251 at 4 K (Samara and Peercy). So it probably turns polar too readily with strain or dopants. In PBEsol even the stress-free crystal distorts, by its vibration at (½, ½, ¼), which the real one doesn't."], "members": [{"note": "Its own record lists a doubt.", "r²SCAN+rVV10": 1.3, "PBEsol": 4.1, "LDA": 4.5}, {"note": "By formal charges, its ions' shifts give a polarisation in µC/cm² of 14.8 in r²SCAN+rVV10, 17.5 in PBEsol and 14.3 in the LDA. Its own record lists a doubt.", "r²SCAN+rVV10": 2.8, "PBEsol": 4.9, "LDA": 4.3}]}, {"quantity": "the permittivity between fields of ±1 MV/cm normal to the film", "methods_and_checks": ["DFT in VASP at 0 K, in small ordered cells, from structures that the learned potential PET-MAD proposed. Each functional has its own relaxations. Of the checks against measurements that bear on such cells, r²SCAN+rVV10 passed none and missed 1, as the members' records say. A doped cell is one arrangement in one shape of cell, either of which can decide the sign of a change."], "members": [{"note": "Its own record lists a doubt.", "r²SCAN+rVV10": 201.0, "PBEsol": 251.0, "LDA": 175.0}, {"note": "The field switches it in every functional. Its own record lists a doubt.", "r²SCAN+rVV10": 293.0, "PBEsol": 241.0, "LDA": 239.0}]}, {"quantity": "the gap, in eV", "methods_and_checks": ["DFT in VASP at 0 K, in small ordered cells, from structures that the learned potential PET-MAD proposed. Each functional has its own relaxations, but for the hybrids and any G₀W₀, which are on the r²SCAN+rVV10 structures. Of the checks against measurements that bear on such cells, HSE06 passed 1 and missed none, as the members' records say. A doped cell is one arrangement in one shape of cell, either of which can decide the sign of a change."], "members": [{"note": "Its own record lists a doubt.", "r²SCAN+rVV10": 2.34, "PBEsol": 1.98, "LDA": 1.95, "HSE06": 3.59, "dielectric-dependent hybrid": 3.25}, {"note": "Its own record lists a doubt.", "r²SCAN+rVV10": 2.4, "PBEsol": 2.03, "LDA": 2.0, "HSE06": 3.66, "dielectric-dependent hybrid": 3.32}]}]}